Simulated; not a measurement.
{"formula": "Zr10Zn3Bi3", "space_group": "P-62m", "property": "relaxed structure and formation energy", "method": {"name": "r²SCAN", "program": "our DFT code", "known_error": "On alloys and other crystals with few anions or none in our tests, it missed measured formation enthalpies by 0.05 eV per atom and volumes by 1.5% on average. Its competing phases and elements may have used any of our builds. Put on one zero, their energies agreed within 0.13 meV per atom in nine of ten, but about one magnetic run in fifty ended in another state."}, "notes": ["A learned potential took the relaxation's first steps, and DFT finished it. No distortion of lower symmetry was looked for, except any that an order of spins or orbitals brings, so the crystal may be unstable against one.", "The values with spin–orbit coupling rest on a further run, with no atom moved. All the others leave it out. In our tests on six compounds, our DFT code and VASP differed by 0.01 eV per atom on average in the coupling's effect on the formation energy.", "The hull is built from a list of measured and predicted phases of these elements, in the same method. Most of those were relaxed by a learned potential and then loosely by DFT, which in a few left the potential's cell as it was.", "In our tests the cohesive energies of 22 transition metals missed by 0.4 eV per atom on average, and a compound carries its elements' errors in proportion.", "Without spin–orbit coupling, which lowers free atoms of Tl, Pb, Bi and Po, the cohesive energy is too high.", "The states at the Fermi level are averaged over about 0.1 eV.", "A label such as Zr1 counts that element's sites, in the structure's order.", "The formation energy is relative to ω-Zr (lower in r²SCAN than its usual form), hcp Zn and rhombohedral Bi.", "Our list of phases has no other structure of this formula, so none was compared."], "structure": {"cell": {"a": 8.391, "c": 5.766}, "sites": [["Zr", "3f", 0.2417, 0, 0], ["Zr", "3g", 0.7641, 0, 0.5], ["Zr", "4h", "1/3", "2/3", 0.2368], ["Zn", "3f", 0.6129, 0, 0], ["Bi", "3g", 0.3982, 0, 0.5]], "relaxed_in": "r²SCAN", "before_relaxation": {"source": "a calculated one from the Alexandria database", "space_group": "P-62m", "cell": {"a": 8.428, "c": 5.782}, "sites": [["Zr", "3f", 0.24, 0, 0], ["Zr", "3g", 0.7655, 0, 0.5], ["Zr", "4h", "1/3", "2/3", 0.237], ["Zn", "3f", 0.6118, 0, 0], ["Bi", "3g", 0.3989, 0, 0.5]]}}, "values": {"formation_energy_eV_per_atom": -0.337, "energy_above_hull_meV_per_atom": 67, "cohesive_energy_eV_per_atom": 4.6, "band_gap_eV": 0.0, "states_at_fermi_level_per_eV_per_atom": 0.34, "unenhanced_sommerfeld_coefficient_mJ_per_K2_per_mol_of_atoms": 0.81, "density_g_per_cm3": 8.2, "volume_Å3_per_atom": 21.98, "magnetic_order": "none", "formation_energy_with_spin_orbit_eV_per_atom": -0.318, "band_gap_with_spin_orbit_eV": 0.0, "states_at_fermi_level_with_spin_orbit_per_eV_per_atom": 0.35, "dimensions_of_bonding": 3, "is_polar": false, "nearest_neighbours_Å": {"Zr–Zr": 2.73, "Zr–Zn": 2.84, "Zr–Bi": 2.91}, "neighbours": {"Zr1": "3 Zn (2 at 2.84 and 1 at 3.11 Å), 2 Bi at 3.17 Å and 10 Zr (6 at 3.51 and 4 at 3.53 Å)", "Zr2": "3 Bi (2 at 2.91 and 1 at 3.07 Å), 2 Zn at 3.15 Å and 10 Zr (2 at 3.43, 4 at 3.51 and 4 at 3.62 Å)", "Zr3": "8 Zr (2 at 2.73 to 3.04 and 6 at 3.53 to 3.62 Å), 3 Zn at 2.94 Å and 3 Bi at 2.98 Å", "Zn": "9 Zr at 2.84 to 3.15 Å and 2 Bi at 3.40 Å", "Bi": "9 Zr at 2.91 to 3.17 Å and 2 Zn at 3.40 Å"}, "lowest_mixture_of_other_formulas": [{"formula": "Zr6ZnBi2", "space_group": "P-62m", "share_of_atoms": 0.844, "formation_energy_eV_per_atom": -0.413, "structure_is_from": "OQMD"}, {"formula": "ZrZn2", "space_group": "Fd-3m", "share_of_atoms": 0.094, "formation_energy_eV_per_atom": -0.374, "structure_is_from": "the Materials Project"}, {"formula": "ZrZn", "space_group": "Pm-3m", "share_of_atoms": 0.062, "formation_energy_eV_per_atom": -0.322, "structure_is_from": "the Materials Project"}], "energy_above_that_mixture_meV_per_atom": 67}, "notes_on_the_results": {"notes": ["No lower state came from starting with parallel or opposed spins."]}, "run_times": {"relaxation_and_ground_state": ["The learned potential PET-MAD, first guess at the structure, which DFT may not use (16 atoms): 16 s on 4 vCPUs (Intel Xeon).", "Our DFT code, r²SCAN single point, 8 runs (16 atoms): from 24 s (150 k-points, light settings) to 55 s (150 k-points, spin-polarised, light settings) on 4 vCPUs (Intel Xeon), summing to 5.1 min.", "Our DFT code, r²SCAN single point, 4 runs (spin-polarised, light settings): from 40 s (32 atoms, 75 k-points) to 2.4 min (32 atoms, 108 k-points) on 16 vCPUs (Intel Xeon), summing to 5.1 min.", "Our DFT code, r²SCAN relaxation (16 atoms, 175 k-points, 5 steps): 22 s on 16 vCPUs (Intel Xeon).", "Our DFT code, r²SCAN single point with band energies (16 atoms, 175 k-points, bands at 78 k-points): 25 s on 16 vCPUs (Intel Xeon).", "Our DFT code, r²SCAN single point with density of states (16 atoms, 80 k-points, 640-point k-mesh for the density of states): 19 s on 16 vCPUs (Intel Xeon).", "Our DFT code, r²SCAN+SOC single point with density of states (16 atoms, 80 k-points, 640-point k-mesh for the density of states): 41 s on 16 vCPUs (AMD EPYC).", "Together these used 2.2 vCPU-hours."]}}